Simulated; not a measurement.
{"formula": "SrCaCu2As2", "space_group": "P-3m1", "property": "refractive index and optical absorption", "method": {"name": "r²SCAN by independent particles, moved to HSE06's gap, without excitons, local fields, phonons or spin–orbit coupling", "program": "dft", "known_error": "In our tests on 54 crystals with direct gaps over 1.2 eV, it missed the refractive index measured below the gap by 3% on average, while Abbe numbers were about a quarter too high, and absorption near the edge was often only half the measured."}, "notes": ["The onsets share the error of HSE06's gap. In our tests on 80 compounds of Cu or Ag, HSE06 missed the measured gap by 0.35 eV on average, and was usually too narrow."], "caution": "Some of these results are doubtful; see the notes after them.", "structure": {"cell": {"a": 4.203, "c": 8.244}, "sites": [["Sr", "1a", 0, 0, 0], ["Ca", "1b", 0, 0, 0.5], ["Cu", "2d", "1/3", "2/3", 0.2657], ["As", "2d", "1/3", "2/3", 0.7387]], "relaxed_in": "r²SCAN", "starting_structure": "a calculated one from the Open Quantum Materials Database"}, "values": {"refractive_index_at_long_wavelengths": 3.39, "electronic_permittivity": 11.5, "refractive_index_at_589_nm": 4.72, "refractive_index_at_589_nm_by_polarisation": {"across c": 4.79, "along c": 4.58}, "birefringence_at_long_wavelengths": 0.446, "birefringence_at_589_nm": 0.21, "abbe_number": null, "onset_of_direct_absorption_at_1_per_μm_eV": 1.13, "onset_above_band_gap_eV": 0.64, "onset_of_direct_absorption_at_10_per_μm_eV": 2.07, "direct_absorption_at_589_nm_per_μm": 15, "efficiency_of_an_ideal_solar_cell_0.5_μm_thick_by_direct_absorption_percent": 8.7}, "ground_state": {"method": "r²SCAN", "program": "dft", "energy_above_hull_meV_per_atom": 0, "magnetic_order": "none"}, "notes_on_the_results": {"notes": ["Every transition is moved up by 0.29 eV, which makes the least direct gap 1.01 eV, as in HSE06. The band gap in HSE06 is 0.50 eV, and without phonons nothing is absorbed between the two.", "The transition across r²SCAN's least direct gap, at Γ, is allowed: its Kane energy 2|p|²/m is 4.85 eV, as a mean over polarisations (7.3 across c and 0.00 along c). That is summed over the 2 transitions within about 0.03 eV of the lowest.", "Some polarisation reaches 1 per μm at 1.07 eV, and at 2.03 eV all of them do, a spread of 0.97 eV. By axis, it is first reached at 1.07 eV across c and 2.03 eV along c.", "Up to 8 eV, the mean ε₂, smoothed by 0.1 eV, has peaks of 21 at 2.8 eV, 9.6 at 4.2 eV and 7.9 at 6.5 eV.", "Light of 589 nm lies above the direct gap, so the index there is the real part of a complex one, which we haven't tested and which can change fast with the wavelength. The mean index rises by 0.5253 from 656 to 486 nm, for an Abbe number of 7.1, which doesn't count, since the crystal absorbs at or near those wavelengths.", "Sunlight (AM1.5G) offers 66.7 mA/cm² above the band gap of 0.50 eV, of which a film 500 nm thick on a mirror, with no reflection at its front, absorbs 41.2 by direct transitions. With only the radiative loss of a perfect absorber with that gap, a film's efficiency would be 8.7%. With so indirect a gap a real film also absorbs with a phonon's help, as silicon does, and could be far more efficient.", "The remaining notes are on the crystal's structure and ground state.", "In r²SCAN, a gap as narrow as this crystal's is often half the real one, or less."]}, "run_times": {"this_property": ["HSE06 single point with band energies (6 atoms, 196 k-points, bands at 4 k-points): 28 s on 16 vCPUs (AMD EPYC).", "r²SCAN single point with independent-particle optics (6 atoms, 375 k-points, 79 bands, k·p interpolation between the k-points): 51 s on 4 vCPUs (AMD EPYC).", "r²SCAN single point with independent-particle optics (6 atoms, 375 k-points, 1 k-point for the optics, 20 empty bands): 15 s on 4 vCPUs (AMD EPYC).", "Together these used 12 vCPU-minutes."]}}